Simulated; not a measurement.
{"formula": "LaFeCoB2", "space_group": "I-4m2", "property": "plasma frequency and Fermi velocity", "method": {"name": "r²SCAN", "program": "The DFT code and BoltzTraP2 26.3.1", "known_error": "In our tests on 28 metals, its plasma frequencies missed the measured ones by 13% in the median and were mostly too high, most of all in the magnets Fe and FeSn, at 1.7 and 2.6 times the measured."}, "notes": ["BoltzTraP2 interpolated the bands from 264 irreducible k-points. The sums over the Fermi surface are at 300 K, without spin–orbit coupling. The plasma frequency is Drude's, unscreened. All electrons are taken to have one mean free path λ, which isn't calculated. Correlations that make electrons heavier are left out.", "The remaining notes are on the crystal's structure and ground state.", "r²SCAN puts the magnetic metals Cr, Fe and Co too low in energy beside many of their compounds, so one that has been made can seem unstable, most of all where that element is among its competing phases."], "structure": {"cell": {"a": 3.652, "c": 10.043}, "sites": [["La", "2a", 0, 0, 0], ["Fe", "2c", 0, 0.5, 0.25], ["Co", "2d", 0, 0.5, 0.75], ["B", "4e", 0, 0, 0.324]], "relaxed_in": "r²SCAN", "starting_structure": "a calculated one from the Open Quantum Materials Database"}, "values": {"plasma_frequency_eV": 2.66, "rms_fermi_velocity_1e5_m_per_s": 3.48, "resistivity_times_mean_free_path_1e-16_ohm_m2": 25.1, "lowest_plasma_frequency_eV": 2.64, "highest_plasma_frequency_eV": 2.71, "resistivity_times_mean_free_path_along_best_axis_1e-16_ohm_m2": 24.5, "resistivity_times_mean_free_path_along_worst_axis_1e-16_ohm_m2": 26.4}, "ground_state": {"method": "r²SCAN", "program": "dft", "energy_above_hull_meV_per_atom": 67, "magnetic_order": "none"}, "notes_on_the_results": {"notes": ["The plasma frequency is 2.64 eV in the ab plane and 2.71 along c, with a root mean square of 2.66. On their own k-mesh, these sums have 0.30 states per eV and atom at the Fermi level.", "The resistivity times λ is 24.5 × 10⁻¹⁶ Ω m² in the ab plane and 26.4 along c, with a harmonic mean of 25.1."]}, "run_times": {"this_property": ["r²SCAN single point with band energies, 3 runs (5 atoms, 800 k-points): from 11 s (bands at 108 k-points) to 17 s (bands at 320 k-points) on 4 vCPUs (AMD EPYC), summing to 42 s.", "BoltzTraP2, band interpolation and Boltzmann transport, 2 runs (5 atoms, 5 bands): 4 s (108 irreducible k-points) and 4 s (264 irreducible k-points) on 4 vCPUs (Intel Xeon).", "Together these used 3.3 vCPU-minutes."]}}